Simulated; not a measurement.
{"formula": "HfZrPd4Al2", "space_group": "P-6m2", "property": "orbital make-up of the electronic states", "method": {"name": "r²SCAN, with Löwdin's projections of the states", "program": "our DFT code", "known_error": "In our tests on 61 crystals, our DFT code and VASP agreed within 0.05 eV on a centre and 1 point on a share nine times in ten, but another choice of orbitals often changes a share by 10 to 60% of itself, and typically moves a centre by 0.1 eV, or by 0.3 for an early metal's d and 0.7 for a metal's p."}, "notes": ["Our DFT code projects the states on free atoms' orbitals, made orthogonal by Löwdin's method, and our own script averages over energy, so counts and shares are approximate.", "A shell's centre is the mean energy of the middle 80% of its filled states, over all its element's atoms, and its marks are the means around their 10% and 90% points. Its count includes its share of the bonds, so a formally empty shell has one too.", "Energies are from the Fermi level, and states are counted down to −12 eV, or −17 for Hf 5d, Zr 4d and Al 3p. A shell may have gaps between its marks, so its centre is a mean and needn't be a level. Weight in a distant band can pull a mark far out, and the centre too.", "Densities of states are of both spins, and are converged to about 5%, except beside narrow peaks and in dips. Those at the Fermi level are averaged over about 0.1 eV, so beside a steep edge they take in its tail.", "The rest of the states lies in shells that aren't named, such as most elements' outer s, or in no orbital, as between the atoms. Most metals' empty p shells aren't projected on, so their neighbours' counts and shares take in part of that weight.", "These states are calculated without spin–orbit coupling, which would split Hf 5d."], "values": {"filled_shells": {"Hf 5d": {"electrons_per_atom": 2.7, "centre_eV": -2.61, "lower_mark_eV": -5.7, "upper_mark_eV": -0.3}, "Zr 4d": {"electrons_per_atom": 2.8, "centre_eV": -2.38, "lower_mark_eV": -5.4, "upper_mark_eV": -0.3}, "Pd 4d": {"electrons_per_atom": 9.2, "centre_eV": -3.86, "lower_mark_eV": -5.3, "upper_mark_eV": -2.3}, "Al 3p": {"electrons_per_atom": 2.3, "centre_eV": -2.97, "lower_mark_eV": -5.7, "upper_mark_eV": -0.3}}, "states_at_the_fermi_level_per_eV_per_atom": 0.63, "mean_states_per_eV_per_atom_in_ranges_from_the_fermi_level": {"−1.5 to 0 eV": 0.51, "−0.3 to 0 eV": 0.69, "0 to 0.3 eV": 0.38, "0 to 1.5 eV": 0.44}, "shares_at_the_fermi_level_percent": {"Al 3p": 32, "Zr 4d": 22, "Hf 5d": 19, "Pd 4d": 12, "the rest": 15}, "states_at_the_fermi_level_per_eV_per_atom_of_its_element": {"Hf 5d": 0.96, "Zr 4d": 1.1, "Pd 4d": 0.16, "Al 3p": 0.81}}, "structure": {"cell": {"a": 4.275, "c": 8.565}, "sites": [["Hf", "1a", 0, 0, 0], ["Zr", "1d", "1/3", "2/3", 0.5], ["Pd", "2g", 0, 0, 0.3344], ["Pd", "2h", "1/3", "2/3", 0.163], ["Al", "2i", "2/3", "1/3", 0.2486]], "relaxed_in": "r²SCAN", "starting_structure": "a calculated one from the Open Quantum Materials Database"}, "ground_state": {"method": "r²SCAN", "program": "our DFT code", "energy_above_hull_meV_per_atom": 0, "magnetic_order": "none"}, "notes_on_the_results": {"notes": ["Within 1.5 eV of the Fermi level the density of states, per eV and atom and averaged over about 0.1 eV, is highest (0.74) at −0.05 eV. Within 1.5 eV of the Fermi level it is lowest (0.22) at the upper end of that range."]}, "run_times": {"this_property": ["Our DFT code, r²SCAN single point with density of states (8 atoms, 400 k-points, 2,592-point k-mesh for the density of states): 63 s on 4 vCPUs (AMD EPYC)."]}}